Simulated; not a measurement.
{"film": "amorphous In–Sn oxide (In:Sn = 9:1)", "defect": "one added H", "series": "Added H atoms in amorphous In–Sn oxide (In:Sn = 9:1), from site to site", "method": "Plane-wave PAW DFT in our DFT code, at the one k-point (¼, ¼, ¼) and at the film's own fixed lattice. r²SCAN found the structures, with the middle of a smooth cutoff at 330 eV in the searches and then at 540 eV. HSE06, DD-PBE0 and HISS are single points at those structures, at 510 eV. DD-PBE0 has 1/ε∞ = 0.242 of exact exchange, by the film's calculated ε∞, and HISS is a double range-separated hybrid. An even number of electrons was relaxed without spin, and then tested for a lower magnetic state in r²SCAN, but in the hybrids only at saddles with a narrow gap. \"HSE06, relaxed\" is no single point, but has each structure converged again in HSE06. At each charge DFT relaxed starting structures about the site, and for a full shell that stayed there a learned potential proposed more. The lowest form at the site was taken, which needn't be the lowest in the cell. Where hops were searched, it then settled, step by step, into any lower minimum that it reaches with its electrons kept, either over less than 0.2 eV or, if that minimum is no hop away, by a way no higher than its lowest hop. Values are for the settled form unless they say otherwise. H was searched throughout one sphere, of radius 3.5 Å about an O, so its forms lie at different places. At +1 it's a hydroxyl. At −1 it was searched as H⁻ on metal, and separately as a hydroxyl beside two electrons that metals trap within 4.2 Å of the H, and a level takes the lower of those in each method unless it says otherwise. That second search mostly began by drawing two metals together as the O between them made way, or by making room for a lone pair on any Sn, Sb or Ge. It had no learned potential, hops or settling, so how fast its form arises is unknown, and charge 0 wasn't started from it. A hop moves an O or H by over 1.5 Å to another site, or changes what an H is bonded to. It keeps any trapped electrons at every minimum and saddle on its way, and in r²SCAN has a barrier back of at least 0.15 eV. Its barrier is r²SCAN's highest saddle over the start, with no zero-point energy or correction for images. Where it has several, those within 0.1 eV of that one were tested too, and some lower ones, as where its prefactor is large. Its rate adds the waiting time over any of them that lengthens the wait by a quarter or more in some method. An untested one may still be the slowest. A rate is along that one way, and counts no time in any minimum but the start. A hop's end may fall further. A single hop may be undone, so these aren't the activation energies of diffusion. Climbing-image nudged elastic bands (NEBs) ran towards the likeliest neighbouring minima. A saddle was sought at each hump, and any that converged was relaxed down both sides, until saddles, or NEBs with no hump, joined the two ends, or a few rounds had run. The lowest hops found are given, with each sort of end in turn. Rates are from harmonic transition-state theory with quantum modes and no thermal expansion, times Skodje and Truhlar's tunnelling factor for a parabolic barrier. A prefactor is one saddle's rate divided by exp(−barrier/kT), so it includes the zero-point energy, which the barrier leaves out. Every method's rate has r²SCAN's prefactor, in which any other mode within 15 cm⁻¹ of zero counts as 15. The modes are the whole cell's, at the lower cutoff. Structures and charges are r²SCAN's. A metal counts as bonded to O and to H within 2.65 and 2.45 Å for In and 2.6 and 2.35 Å for Sn. A bond to O is broken or made if it passes that by 0.15 Å on both sides. Coordinates are in Å from the O, the vacant site, the H or the middle of two H.", "film's_making": "The film is modelled by 6 cubic and periodic cells of 153 atoms, with no surface and no hydrogen of their own. They're fully oxidised (In at +3, Sn at +4), so no cation dopes them, and they have no carriers. A learned potential cooled each from a melt, at 30 K/ps from 1,900 to 700 K, at no pressure. Its cations began mixed at random, and cells so small can't show whether they would separate. 6 more of this film's cells were dropped for beginning to crystallise. r²SCAN relaxed the cells to zero pressure, though a cube keeps a shear stress, mostly of 1 to 2 GPa, and aged them: it put a vacancy (neutral, and +2) or a proton at each O, or a hydride beside each metal atom, relaxed, undid that and relaxed again, and kept forms that were over 0.04 eV lower with no O–O or metal–metal bond. A wider search can still find lower ones. A sputtered or ALD film isn't made so, and its structure may differ.", "known_errors": "A random sample of defects was repeated, across some tens of amorphous oxides of In or Sn with various other cations. At the same structures, 55 r²SCAN barriers differed in VASP by 0.04 eV (root mean square; 5% of their mean). Against the RPA at the same structures, 227 barriers differed by 14% of their mean in r²SCAN, 8% in HSE06, 7% in DD-PBE0 and 18% in HISS (root mean squares). On average r²SCAN's were 7% lower, and HISS's 7% higher. The following tests are of the same methods in amorphous In–Ga–Zn oxides, and not in this film. At 34 sites r²SCAN's search was repeated with twice the effort and another seed. Of their 50 lowest barriers, 37 stayed within 0.05 eV. The rest moved by a median of 24%, and three several-fold, mostly as the defect began in another form. At the full cutoff and with opposite finite differences, 12 hops' r²SCAN prefactors moved by 0.08 of a decade (root mean square; 20%), but the harmonic approximation itself wasn't tested. Converged again in cells eight times as large, in r²SCAN at the lower cutoff, 61 barriers moved by 0.10 eV (root mean square; 12% of their mean), and most where the defect rearranges the film widely. Nine more had saddles whose filled level lay over r²SCAN's conduction edge or within 0.3 eV of it, and at least four of those ionised. Even with their electrons kept at the defect, the nine fell by 25% on average (17% in HSE06 at those structures), and two by over 75%. ", "lab_check": "Nothing that this method gives for defects in this film has been checked against measurements. Against six measured amorphous oxides with Sn or Mg, HSE06's gaps were on average 31% too narrow, and HISS's and DD-PBE0's 12 and 15% off (root mean squares). What follows is of the same method in oxides of In, Ga and Zn alone. We found no measurement of single hops in a film, or of H⁻'s, so only H⁺'s long-range diffusion was tested. For H⁺ in crystalline In₂O₃, HSE06's diffusivity at 450 °C was 6 times the measured one, within our bar of 30 times, but its activation energy was 44% (0.21 eV) too high, which misses our bar of 25%. In amorphous InGaZnO₄, HSE06's diffusivity (a geometric mean of eight cells) was off from four measured ones by a factor of 12 (from the logarithms' root mean square), within the bar of 30, being about 12 times too low at 100 °C and 19 times too high at 400. Its activation energy was 54% (0.44 eV) over the slope through those four, which misses the bar of 25%, and the other methods' were 46 to 68% over. The search was widened after the first comparison, in which HSE06 had a factor of 14 and 61%. The four are from one study, by way of a later paper's figure, of films rich in H whose ratio we took to be 1:1:1, and don't lie on one line: deuterium's slope up to 200 °C is 0.89 eV, and H's from 300 °C is 1.29. In crystalline ZnO, where we set no bar as measured slopes disagree, HSE06's diffusivity at 300 °C was about 85 times two measured ones, which traps may lower. Models of films' anneals and transistors' drift that were built on like calculations have missed their tests against measurements.", "cell": {"atoms": "In54 Sn6 O93", "side_Å": 12.66, "film's_density_g/cm³": 6.94}, "site": "cell 1, site 65, an O that was chosen at random, apart from its cell's others", "charges": [{"charge": "+1", "start": {"hydrogen_is": "a hydroxyl", "hydrogen": [{"nearest_O_Å": 1.032, "next_O_Å": 1.43, "between_those_O_Å": 2.46, "nearest_O's_metals": "Sn at 2.17 Å (6 O), In at 2.18 Å (6 O), In at 2.26 Å (4 O)", "Bader_charge_e": 0.63}]}, "search": "15 relaxations at neighbouring places, 24 NEBs and 36 saddles", "hops": [{"hop": "the proton moves to another O", "saddles_on_the_way": 1, "H_moves_Å": [2.03], "film's_change": {"furthest_move": "In by 1.00 Å", "move_over_0.5_Å": "1 In", "bonds_broken": "1 In–O", "bonds_made": "1 In–O"}, "saddle": {"its_unstable_mode_moves_most": "H", "hydrogen": [{"nearest_O_Å": 1.207, "next_O_Å": 1.25, "between_those_O_Å": 2.45, "nearest_O's_metals": "Sn at 2.15 Å (6 O), In at 2.20 Å (5 O), In at 2.33 Å (6 O)", "Bader_charge_e": 0.62}], "atoms_within_3.5_Å_of_the_moving_H_xyz": "H 0.00 0.00 0.00; O -0.74 0.95 0.08; O 0.61 -1.09 -0.07; In 0.35 -1.35 2.04; In -1.13 0.71 -2.08; O 0.52 0.69 2.50; Sn -2.61 0.30 0.89; O -1.97 -1.53 1.35; O 2.83 0.93 0.35; O 0.78 0.90 -2.80; O -2.84 -0.13 -1.23; Sn 0.19 -3.11 -0.69; In 3.00 -1.19 -0.02; In 2.02 1.87 1.94; In -1.23 3.22 0.35", "imaginary_wavenumber_cm⁻¹": 991}, "end": {"hydrogen_is": "a hydroxyl", "hydrogen": [{"nearest_O_Å": 0.985, "next_O_Å": 1.8, "between_those_O_Å": 2.73, "nearest_O's_metals": "In at 2.16 Å (6 O), Sn at 2.20 Å (6 O), In at 2.39 Å (6 O)", "Bader_charge_e": 0.62}]}, "end_over_the_start_eV": {"r²SCAN": 0.39, "HSE06": 0.38, "DD-PBE0": 0.38, "HISS": 0.35, "HSE06, relaxed": 0.39}, "barrier_eV": {"r²SCAN": 0.61, "HSE06": 0.64, "DD-PBE0": 0.64, "HISS": 0.67, "HSE06, relaxed": 0.66}, "barrier's_range_across_methods": {"eV": 0.06, "percent_of_their_mean": 9}, "zero-point_change_eV": -0.11, "rates": {"100 °C": {"prefactor_THz": 130.0, "log10_of_the_rate_per_second": {"r²SCAN": 5.8, "HSE06": 5.5, "DD-PBE0": 5.4, "HISS": 5.0, "HSE06, relaxed": 5.2}, "range_in_decades": 0.8, "H's_rate_over_D's": 3.7}, "250 °C": {"prefactor_THz": 44.0, "log10_of_the_rate_per_second": {"r²SCAN": 7.7, "HSE06": 7.5, "DD-PBE0": 7.4, "HISS": 7.1, "HSE06, relaxed": 7.3}, "range_in_decades": 0.6, "H's_rate_over_D's": 2.4}, "400 °C": {"prefactor_THz": 27.0, "log10_of_the_rate_per_second": {"r²SCAN": 8.8, "HSE06": 8.6, "DD-PBE0": 8.6, "HISS": 8.4, "HSE06, relaxed": 8.5}, "range_in_decades": 0.4, "H's_rate_over_D's": 2.0}}}, {"hop": "the proton moves to another O", "saddles_on_the_way": 2, "H_moves_Å": [4.18], "film's_change": {"furthest_move": "O by 0.35 Å"}, "saddle": {"its_unstable_mode_moves_most": "H", "hydrogen": [{"nearest_O_Å": 1.211, "next_O_Å": 1.23, "between_those_O_Å": 2.42, "nearest_O's_metals": "In at 2.06 Å (5 O), In at 2.10 Å (5 O), In at 2.50 Å (6 O)", "Bader_charge_e": 0.59}], "atoms_within_3.5_Å_of_the_moving_H_xyz": "H 0.00 0.00 0.00; O -0.05 0.92 -0.79; O 0.19 -0.69 1.00; In -0.33 1.35 1.66; In 0.42 -2.26 -0.64; O -2.19 0.23 1.52; In 1.64 1.03 -1.98; O 1.82 -1.26 -1.73; O -1.63 -2.31 -0.13; Sn -1.54 -1.68 1.93; In -1.55 2.29 -1.30; O 1.30 2.65 1.24; O -1.63 2.88 0.79", "imaginary_wavenumber_cm⁻¹": 899}, "end": {"hydrogen_is": "a hydroxyl", "hydrogen": [{"nearest_O_Å": 0.97, "next_O_Å": 2.57, "between_those_O_Å": 2.91, "nearest_O's_metals": "In at 2.12 Å (5 O), In at 2.19 Å (5 O), In at 2.49 Å (6 O)", "Bader_charge_e": 0.57}]}, "end_over_the_start_eV": {"r²SCAN": 0.58, "HSE06": 0.58, "DD-PBE0": 0.58, "HISS": 0.56, "HSE06, relaxed": 0.57}, "barrier_eV": {"r²SCAN": 1.03, "HSE06": 1.03, "DD-PBE0": 1.03, "HISS": 1.07, "HSE06, relaxed": 1.05}, "barrier's_range_across_methods": {"eV": 0.04, "percent_of_their_mean": 4}, "zero-point_change_eV": -0.1, "other_saddles_that_slow_it": [{"over_r²SCAN's_highest_eV": {"r²SCAN": -0.12, "HSE06": -0.15, "DD-PBE0": -0.15, "HISS": -0.23}, "imaginary_wavenumber_cm⁻¹": 104, "zero-point_change_eV": 0.02, "prefactor_THz": {"100 °C": 1.9, "250 °C": 2.7, "400 °C": 3.4}}], "rates": {"100 °C": {"prefactor_THz": 83.0, "log10_of_the_rate_per_second": {"r²SCAN": -0.4, "HSE06": -0.2, "DD-PBE0": -0.2, "HISS": -0.5, "HSE06, relaxed": -0.4}, "range_in_decades": 0.4, "H's_rate_over_D's": 1.8}, "250 °C": {"prefactor_THz": 36.0, "log10_of_the_rate_per_second": {"r²SCAN": 3.3, "HSE06": 3.5, "DD-PBE0": 3.4, "HISS": 3.2, "HSE06, relaxed": 3.3}, "range_in_decades": 0.2, "H's_rate_over_D's": 1.5}, "400 °C": {"prefactor_THz": 24.0, "log10_of_the_rate_per_second": {"r²SCAN": 5.3, "HSE06": 5.5, "DD-PBE0": 5.4, "HISS": 5.3, "HSE06, relaxed": 5.3}, "range_in_decades": 0.2, "H's_rate_over_D's": 1.4}}, "notes": ["Its rates, and H's over D's (in r²SCAN), count the other saddle given too, while the barrier and the prefactor beside them are those of r²SCAN's highest alone. A height over it is from single points at both saddles, as the search left them, with spin tested only at a narrow gap. Relaxed HSE06 takes HSE06's."]}, {"hop": "the proton moves to another O", "saddles_on_the_way": 1, "H_moves_Å": [2.55], "film's_change": {"furthest_move": "O by 0.50 Å", "bonds_broken": "1 Sn–O"}, "saddle": {"its_unstable_mode_moves_most": "H", "hydrogen": [{"nearest_O_Å": 1.204, "next_O_Å": 1.29, "between_those_O_Å": 2.49, "nearest_O's_metals": "In at 2.05 Å (4 O), In at 2.08 Å (6 O), In at 2.35 Å (6 O)", "Bader_charge_e": 0.6}], "atoms_within_3.5_Å_of_the_moving_H_xyz": "H 0.00 0.00 0.00; O 0.69 -0.97 0.13; O -0.63 1.12 0.02; In -0.18 -1.16 2.01; O -0.47 -1.03 -2.07; In -0.83 1.06 -2.13; In 2.59 -0.46 -0.45; O -2.14 -1.48 0.67; O 0.81 0.74 2.50; In 0.94 2.39 1.07; O 2.58 1.70 -0.23; Sn -2.29 -1.77 -1.43; In 0.60 -3.22 -0.55; In -2.26 2.29 1.12; O -2.86 0.13 -1.98; O 0.80 2.49 -2.33", "imaginary_wavenumber_cm⁻¹": 1092}, "end": {"hydrogen_is": "a hydroxyl", "hydrogen": [{"nearest_O_Å": 0.988, "next_O_Å": 1.83, "between_those_O_Å": 2.82, "nearest_O's_metals": "In at 2.17 Å (5 O), In at 2.21 Å (6 O), In at 2.55 Å (5 O)", "Bader_charge_e": 0.59}]}, "end_over_the_start_eV": {"r²SCAN": 0.26, "HSE06": 0.19, "DD-PBE0": 0.2, "HISS": 0.1, "HSE06, relaxed": 0.18}, "barrier_eV": {"r²SCAN": 1.16, "HSE06": 1.24, "DD-PBE0": 1.24, "HISS": 1.37, "HSE06, relaxed": 1.23}, "barrier's_range_across_methods": {"eV": 0.21, "percent_of_their_mean": 17}, "zero-point_change_eV": -0.12, "rates": {"100 °C": {"prefactor_THz": 270.0, "log10_of_the_rate_per_second": {"r²SCAN": -1.3, "HSE06": -2.4, "DD-PBE0": -2.4, "HISS": -4.1, "HSE06, relaxed": -2.2}, "range_in_decades": 2.9, "H's_rate_over_D's": 4.3}, "250 °C": {"prefactor_THz": 77.0, "log10_of_the_rate_per_second": {"r²SCAN": 2.7, "HSE06": 1.9, "DD-PBE0": 1.9, "HISS": 0.7, "HSE06, relaxed": 2.0}, "range_in_decades": 2.0, "H's_rate_over_D's": 2.5}, "400 °C": {"prefactor_THz": 45.0, "log10_of_the_rate_per_second": {"r²SCAN": 5.0, "HSE06": 4.3, "DD-PBE0": 4.3, "HISS": 3.4, "HSE06, relaxed": 4.4}, "range_in_decades": 1.6, "H's_rate_over_D's": 2.0}}}]}, {"charge": "−1", "start": {"hydrogen_is": "H on metal", "hydrogen": [{"nearest_O_Å": 2.409, "its_metals": "In at 1.91 Å (5 O), In at 1.99 Å (5 O)", "Bader_charge_e": -0.46}]}, "search": "22 relaxations at neighbouring places, 11 NEBs and 18 saddles", "ionising": "It can give electrons to the conduction band, as it becomes a hydroxyl. In r²SCAN the lowest such way found has its top 0.61 eV over the start. That is only an upper bound, and has no rate, since the band lies well over its true edge at this k-point.", "hops": [{"hop": "H moves among the metals", "saddles_on_the_way": 2, "at_the_highest": "a rearrangement on the way", "H_moves_Å": [3.04], "film's_change": {"furthest_move": "O by 1.17 Å", "move_over_0.5_Å": "2 O", "bonds_made": "1 In–O"}, "saddle": {"its_unstable_mode_moves_most": "O", "hydrogen": [{"nearest_O_Å": 2.272, "its_metals": "In at 1.82 Å (5 O), In at 1.96 Å (5 O)", "Bader_charge_e": -0.39}], "moving_O's_metals": "In at 2.04 Å (6 O), In at 2.08 Å (6 O), In at 2.25 Å (5 O)", "atoms_within_3.5_Å_of_the_moving_O_xyz": "O 0.00 0.00 0.00; In 1.43 0.52 1.36; In -0.35 -1.07 -1.74; In -1.55 0.32 1.60; H -2.27 -0.08 -0.02; O 0.45 -1.10 2.53; O 1.40 0.18 -2.47; O -0.10 1.82 2.22; In 0.10 1.87 -2.32; O -1.64 0.60 -2.43; O 3.05 -0.36 0.10; O -0.95 2.81 -0.81; In -2.83 1.58 -0.91; O 2.00 2.68 0.71; O -2.37 -2.02 -1.58; O 0.07 -3.13 -1.55", "imaginary_wavenumber_cm⁻¹": 78}, "end": {"hydrogen_is": "H on metal", "hydrogen": [{"nearest_O_Å": 2.26, "its_metals": "In at 1.81 Å (5 O), In at 1.93 Å (5 O), In at 2.28 Å (6 O)", "Bader_charge_e": -0.46}]}, "end_over_the_start_eV": {"r²SCAN": -0.19, "HSE06": -0.28, "DD-PBE0": -0.27, "HISS": -0.38, "HSE06, relaxed": -0.27}, "barrier_eV": {"r²SCAN": 0.46, "HSE06": 0.42, "DD-PBE0": 0.42, "HISS": 0.41, "HSE06, relaxed": 0.43}, "barrier's_range_across_methods": {"eV": 0.05, "percent_of_their_mean": 11}, "zero-point_change_eV": 0.04, "rates": {"100 °C": {"prefactor_THz": 0.16, "log10_of_the_rate_per_second": {"r²SCAN": 5.1, "HSE06": 5.6, "DD-PBE0": 5.6, "HISS": 5.7, "HSE06, relaxed": 5.4}, "range_in_decades": 0.6, "H's_rate_over_D's": 0.8}, "250 °C": {"prefactor_THz": 0.2, "log10_of_the_rate_per_second": {"r²SCAN": 6.9, "HSE06": 7.3, "DD-PBE0": 7.3, "HISS": 7.4, "HSE06, relaxed": 7.2}, "range_in_decades": 0.4, "H's_rate_over_D's": 0.9}, "400 °C": {"prefactor_THz": 0.23, "log10_of_the_rate_per_second": {"r²SCAN": 7.9, "HSE06": 8.2, "DD-PBE0": 8.2, "HISS": 8.3, "HSE06, relaxed": 8.1}, "range_in_decades": 0.3, "H's_rate_over_D's": 0.9}}}, {"hop": "H moves among the metals", "saddles_on_the_way": 1, "H_moves_Å": [3.66], "film's_change": {"furthest_move": "O by 0.97 Å", "move_over_0.5_Å": "2 O", "bonds_made": "1 In–O"}, "saddle": {"its_unstable_mode_moves_most": "H", "hydrogen": [{"nearest_O_Å": 2.336, "its_metals": "In at 1.80 Å (4 O), In at 1.85 Å (6 O)", "Bader_charge_e": -0.42}], "atoms_within_3.5_Å_of_the_moving_H_xyz": "H 0.00 0.00 0.00; In 0.90 1.55 0.10; In -1.14 -1.31 -0.64; O 1.04 -2.00 -0.61; O -1.79 1.03 -1.39; O -2.30 -0.48 0.92; O -0.63 1.90 1.54; O 2.10 0.76 -1.43; O 2.13 0.46 1.51; In 1.87 -1.79 1.26; In -2.46 1.76 0.53; In 1.66 -1.04 -2.36; O -0.60 -1.24 -2.77; O -0.42 -2.08 2.28; In -1.68 -0.19 2.90", "imaginary_wavenumber_cm⁻¹": 133}, "end": {"hydrogen_is": "H on metal", "hydrogen": [{"nearest_O_Å": 2.35, "its_metals": "In at 1.89 Å (6 O), In at 2.01 Å (5 O), In at 2.25 Å (5 O)", "Bader_charge_e": -0.47}]}, "end_over_the_start_eV": {"r²SCAN": 0.54, "HSE06": 0.45, "DD-PBE0": 0.45, "HISS": 0.39, "HSE06, relaxed": 0.44}, "barrier_eV": {"r²SCAN": 0.88, "HSE06": 0.81, "DD-PBE0": 0.82, "HISS": 0.74, "HSE06, relaxed": 0.81}, "barrier's_range_across_methods": {"eV": 0.14, "percent_of_their_mean": 17}, "zero-point_change_eV": 0.04, "rates": {"100 °C": {"prefactor_THz": 2.0, "log10_of_the_rate_per_second": {"r²SCAN": 0.4, "HSE06": 1.3, "DD-PBE0": 1.3, "HISS": 2.3, "HSE06, relaxed": 1.3}, "range_in_decades": 1.9, "H's_rate_over_D's": 0.9}, "250 °C": {"prefactor_THz": 2.8, "log10_of_the_rate_per_second": {"r²SCAN": 4.0, "HSE06": 4.6, "DD-PBE0": 4.6, "HISS": 5.3, "HSE06, relaxed": 4.6}, "range_in_decades": 1.4, "H's_rate_over_D's": 0.9}, "400 °C": {"prefactor_THz": 3.2, "log10_of_the_rate_per_second": {"r²SCAN": 5.9, "HSE06": 6.4, "DD-PBE0": 6.4, "HISS": 7.0, "HSE06, relaxed": 6.4}, "range_in_decades": 1.1, "H's_rate_over_D's": 1.0}}}]}], "note_on_the_runs": "A run of rough relaxations has up to four, with the time of all and the steps of the longest.", "run_times": ["rough r²SCAN relaxations of a search, in our DFT code, 10 runs (154 atoms): 164 to 622 s each on 4 vCPUs (AMD EPYC, Intel Xeon).", "rough r²SCAN bands, with their saddles and descents, in our DFT code, 35 runs (154 atoms): 636 to 4,761 s each on 4 vCPUs (AMD EPYC, Intel Xeon).", "r²SCAN saddle search and single point, in our DFT code, 6 runs (154 atoms): 229 to 1,221 s each on 8 vCPUs (AMD EPYC, Intel Xeon).", "single points in HSE06, DD-PBE0, HISS, with the search for lower states, in our DFT code, 10 runs (154 atoms): 35 to 37 s each on one H100.", "HSE06 saddle search and single point, in our DFT code, 5 runs (154 atoms): 27 to 32 s each on one H100.", "r²SCAN relaxation and single point, in our DFT code, 5 runs (154 atoms): 158 to 462 s each on 8 vCPUs (AMD EPYC, Intel Xeon).", "HSE06 relaxation and single point, in our DFT code, 5 runs (154 atoms): 20 to 22 s each on one H100.", "the whole cell's rough r²SCAN force constants, by finite differences, in our DFT code, 9 runs (154 atoms): 151 to 201 s each on one H100.", "single points in r²SCAN, HSE06, DD-PBE0, HISS, with the search for lower states, in our DFT code, 4 runs (154 atoms): 49 to 52 s each on one H100."]}